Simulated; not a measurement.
{"formula": "Ag6MgF12", "space_group": "R-3", "property": "Bader charges", "method": {"name": "r²SCAN, with Bader's analysis of the density", "program": "our DFT code", "known_error": "In our tests on over 100 crystals, our DFT code's and VASP's mean charges of an element differed by 0.01 e in the median, and by about 0.3 e at most, in perchlorates, where our DFT code's match a calculation with all the electrons."}, "notes": ["Sites are numbered by element in the order of the structure's list, and are given only where an element's atoms differ by 0.05 e or more.", "A Bader charge is not an oxidation state: in a salt it's usually smaller, and in an alloy it also counts how the atoms share the space.", "Our own script averages the atoms' charges, and gives any maximum of the density on a bond between two like atoms of a non-metal or metalloid to those atoms.", "Electrons between the atoms, as in an electride, count as an atom's unless the density has a maximum there.", "The remaining notes are on the crystal's structure and ground state.", "Without a U, r²SCAN can turn an insulating oxide or halide with moments into a metal.", "r²SCAN can give a metal moments that are too large, or that the real one lacks, and can choose the wrong order."], "values": {"mean_charges_e": {"Ag": 1.14, "Mg": 1.8, "F": -0.72}, "charges_of_unlike_sites_e": {"F1": -0.66, "F2": -0.77}, "mean_basin_volumes_Å3": {"Ag": 16.8, "Mg": 4.5, "F": 13.5}}, "structure": {"cell": {"a": 10.106, "c": 9.085}, "sites": [["Ag", "18f", 0.0547, 0.2565, 0.6573], ["Mg", "3a", 0, 0, 0], ["F", "18f", 0.0199, 0.2389, 0.4095], ["F", "18f", 0.0426, 0.1836, 0.8829]], "relaxed_in": "r²SCAN", "starting_structure": "a calculated one from the Alexandria database"}, "ground_state": {"method": "r²SCAN", "program": "our DFT code", "energy_above_hull_meV_per_atom": 25, "magnetic_order": "ferromagnetic"}, "run_times": {"this_property": ["Our DFT code, r²SCAN single point with Bader charges (19 atoms, 432 k-points, spin-polarised): 42 s on 16 vCPUs (AMD EPYC)."]}}